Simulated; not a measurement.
{"formula": "TlFeF6", "space_group": "P-31c", "property": "refractive index and optical absorption", "method": {"name": "r²SCAN+U by independent particles, moved to HSE06's gap, without excitons, local fields, phonons or spin–orbit coupling", "program": "dft", "known_error": "We have no test on magnets, and in our tests on 54 other crystals with direct gaps over 1.2 eV, it missed the refractive index measured below the gap by 3% on average."}, "notes": ["In a magnet one shift for all transitions is crude, and those within an ion's own shell, which colour many such crystals, are missing. If p, d or f levels of Tl form a band edge, spin–orbit coupling mixes them, which can brighten a weak or forbidden transition, though not one that parity forbids, and can shrink the spread between polarisations.", "The onsets share the error of HSE06's gap. In our tests on 44 magnetic insulators of 3d metals, HSE06 missed the measured gap, mostly an edge of absorption, by 0.7 eV on average, and was usually too wide.", "The remaining notes are on the crystal's structure and ground state.", "In our tests on five chlorides and bromides, the gap in r²SCAN with a U was up to 1.5 eV too narrow. We have tested no fluoride, whose gap may be several eV too narrow.", "r²SCAN+U can choose the wrong magnetic order, or give one to a crystal that really has none."], "caution": "Some of these results are doubtful; see the notes after them.", "values": {"refractive_index_at_long_wavelengths": 1.62, "electronic_permittivity": 2.64, "refractive_index_at_589_nm": 1.65, "refractive_index_at_589_nm_by_polarisation": {"across c": 1.64, "along c": 1.67}, "birefringence_at_long_wavelengths": 0.022, "birefringence_at_589_nm": 0.025, "abbe_number": 32, "onset_of_direct_absorption_at_1_per_μm_eV": 4.89, "onset_above_band_gap_eV": 0.39, "onset_of_direct_absorption_at_10_per_μm_eV": 5.25, "direct_absorption_at_589_nm_per_μm": 0, "efficiency_of_an_ideal_solar_cell_0.5_μm_thick_by_direct_absorption_percent": 0.0}, "structure": {"cell": {"a": 5.115, "c": 9.698}, "sites": [["Tl", "2b", 0, 0, 0], ["Fe", "2c", "1/3", "2/3", 0.25], ["F", "12i", 0.0304, 0.3564, 0.1326]], "relaxed_in": "r²SCAN+U (U = 2.5 eV on Fe)", "starting_structure": "a calculated one from the Alexandria database"}, "ground_state": {"method": "r²SCAN+U", "program": "dft", "energy_above_hull_meV_per_atom": 29, "magnetic_order": "antiferromagnetic"}, "notes_on_the_results": {"notes": ["Every transition is moved up by 1.25 eV, which makes the least direct gap 4.50 eV, as in HSE06. That is also its band gap.", "The transition across r²SCAN+U's least direct gap is forbidden or nearly so: its Kane energy 2|p|²/m is under 0.01 eV. The first transition at that point whose mean Kane energy is 1 eV or more lies 1.19 eV higher.", "Direct absorption that is under 1 per μm, but can still matter in a thick piece, begins at the least direct gap of 4.50 eV.", "Some polarisation reaches 1 per μm at 4.86 eV, and at 4.96 eV all of them do, a spread of 0.10 eV. By axis, it is first reached at 4.88 eV across c and 4.92 eV along c.", "Up to 11 eV, the mean ε₂, smoothed by 0.1 eV, has peaks of 3.1 at 6.4 eV and 1.9 at 8.9 eV.", "The order of its spins splits polarisations that the given structure makes alike, so the spread of the onsets is unsure, and the birefringence may owe something to that order."]}, "run_times": {"this_property": ["HSE06 single point with band energies (32 atoms, 18 k-points, bands at 6 k-points, spin-polarised): 1.7 min on 16 vCPUs (Intel Xeon).", "r²SCAN+U single point with independent-particle optics (32 atoms, 128 k-points, 257 bands, k·p interpolation between the k-points, spin-polarised): 3.9 min on 16 vCPUs (Intel Xeon).", "r²SCAN+U single point with independent-particle optics (32 atoms, 128 k-points, 1 k-point for the optics, 70 empty bands, spin-polarised): 85 s on 16 vCPUs (Intel Xeon).", "Together these used 1.8 vCPU-hours."]}}